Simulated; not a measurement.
{"formula": "Ba2CePaN4", "space_group": "P2/m", "property": "magnetic ground state among collinear orders", "method": {"name": "r²SCAN", "program": "dft", "known_error": "On compounds of Ce, Yb and the actinides in our tests, it told rightly whether a magnet has a net moment or is an antiferromagnet in 29 of 41, and gave moments to 30 of 43 that have no magnetic order. Its competing phases and elements may have used any of our builds. Put on one zero, their energies agreed within 0.13 meV per atom in nine of ten, but about one magnetic run in fifty ended in another state."}, "notes": ["The moments are spins alone, and a site's is that within a sphere whose radius is about 0.4 of its atom's shortest bond.", "The values with spin–orbit coupling rest on a further run, with no atom moved and the spins started along c. All the others leave it out.", "The polarisation is averaged over about 0.1 eV.", "Few compounds of Pa have been made, so a missing competing phase is likelier than usual.", "r²SCAN leaves the 4f electron of trivalent Ce at the Fermi level, which can make an insulator a metal. A partly filled 4f shell has several states in r²SCAN, and a calculation can end in one that is up to 0.1 eV per atom above the lowest.", "DFT can miss strong correlation in the 5f bands of protactinium, so the real states at the Fermi level may be quite different."], "caution": "Some of these results are doubtful; see the notes after them.", "structure": {"cell": {"a": 6.319, "b": 3.653, "c": 6.727, "beta": 108.2}, "sites": [["Ba", "1a", 0, 0, 0], ["Ba", "1e", 0.5, 0.5, 0], ["Ce", "1f", 0, 0.5, 0.5], ["Pa", "1g", 0.5, 0, 0.5], ["N", "2m", 0.2425, 0, 0.6792], ["N", "2n", 0.2857, 0.5, 0.3202]], "relaxed_in": "r²SCAN", "starting_structure": "a calculated one from the Alexandria database"}, "values": {"magnetic_order": "ferromagnetic", "kind_of_order_is_decided_in_this_method": false, "net_moment_μB_per_formula_unit": 0.31, "magnetisation_T": 0.024, "site_moments_μB": {"Ce": 0.17}, "spin_polarisation_at_fermi_level_percent": 40, "with_spin_orbit": {"sizes_of_spin_moments_μB": {"Ce": 0.18}, "net_spin_moment_μB_per_formula_unit": 0.33}, "without_it_on_the_same_k_points": {"sizes_of_spin_moments_μB": {"Ce": 0.19}, "net_spin_moment_μB_per_formula_unit": 0.35}, "list_of_orders": [{"order": "parallel spins", "energy_meV_per_magnetic_atom": 0}, {"order": "parallel spins on Ce with the smaller Ce opposed (0.2 μB on only half of the Ce)", "energy_meV_per_magnetic_atom": 4.4}, {"order": "no moments", "energy_meV_per_magnetic_atom": 5.8}]}, "ground_state": {"method": "r²SCAN", "program": "dft", "energy_above_hull_meV_per_atom": 3}, "notes_on_the_results": {"notes": ["By their coarse meshes of k-points, the list's energies can be several meV off.", "The magnetic order is undecided, since the lowest states are too close to rank with confidence. One of them has no moments, and the values are for another. DFT often gives a metal weak moments that the real one lacks, so this one's may not be real.", "No state is clearly lower than this one, of those found from nine collinear starts. The list's distances and energies, per Ce, are from rougher runs with fewer k-points, on the structure relaxed from parallel spins. With the two compared states relaxed and with the full k-points, the best other state lies 1.8 meV per Ce higher. One rougher run, whose opposed spins are slight within the atomic spheres, ended 2.5 meV per Ce below parallel spins, and isn't counted among the other states."]}}